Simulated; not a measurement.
{"formula": "C15H9Br2NO3", "space_group": "P-1", "property": "electric field gradients and quadrupole couplings", "method": {"name": "r²SCAN+rVV10", "program": "dft", "known_error": "In our tests on 74 crystals, 83 quadrupole couplings of various elements lay typically 10% from the measured ones, and within 25% four times in five, though small ones can be far off."}, "notes": ["The gradients are for atoms at rest. Vzz is the tensor's principal value of largest size. A coupling is the size of eQVzz/h, for the isotope's tabulated quadrupole moment Q (Stone, IAEA, INDC(NDS)-0833, 2021). A site's number counts its element's sites in the structure's order.", "Our tests had no ²H, and no ¹⁴N in a molecule. Where water or a CH₃, NH₃ or NH₄ group turns, a measured coupling is an average, and can be far smaller."], "caution": "Some of these results are doubtful; see the notes after them.", "structure": {"cell": {"a": 8.132, "b": 8.629, "c": 10.627, "alpha": 75.15, "beta": 74.41, "gamma": 79.55}, "sites": [["C", "2i", 0.0185, 0.2431, 0.1064], ["C", "2i", 0.0427, 0.327, 0.8312], ["C", "2i", 0.088, 0.7604, 0.0847], ["C", "2i", 0.1, 0.8012, 0.9477], ["C", "2i", 0.1412, 0.2074, 0.2985], ["C", "2i", 0.1495, 0.3323, 0.019], ["C", "2i", 0.1608, 0.375, 0.8809], ["C", "2i", 0.2262, 0.9541, 0.4586], ["C", "2i", 0.2341, 0.0392, 0.327], ["C", "2i", 0.2584, 0.3268, 0.2084], ["C", "2i", 0.2653, 0.3818, 0.0772], ["C", "2i", 0.3123, 0.799, 0.4847], ["C", "2i", 0.3297, 0.9681, 0.2216], ["C", "2i", 0.4062, 0.7278, 0.3795], ["C", "2i", 0.4146, 0.8127, 0.2479], ["H", "2i", 0.0794, 0.2445, 0.3926], ["H", "2i", 0.1793, 0.7971, 0.1256], ["H", "2i", 0.1546, 0.0104, 0.5407], ["H", "2i", 0.2616, 0.4447, 0.8157], ["H", "2i", 0.3072, 0.7346, 0.5873], ["H", "2i", 0.3392, 0.0341, 0.1186], ["H", "2i", 0.3575, 0.4627, 0.0151], ["H", "2i", 0.4733, 0.6069, 0.3995], ["H", "2i", 0.4877, 0.7578, 0.1657], ["O", "2i", 0.0025, 0.7915, 0.7602], ["O", "2i", 0.3606, 0.3227, 0.3885], ["O", "2i", 0.4819, 0.4643, 0.196], ["N", "2i", 0.374, 0.3749, 0.2677], ["Br", "2i", 0.0595, 0.3789, 0.6444], ["Br", "2i", 0.2795, 0.9186, 0.835]], "relaxed_in": "r²SCAN+rVV10", "starting_structure": "a measured one from the Crystallography Open Database"}, "values": {"sites": {"C1": {"Vzz_1e21_V_per_m2": -2.98, "asymmetry": 0.15}, "C2": {"Vzz_1e21_V_per_m2": -3.02, "asymmetry": 0.78}, "C3": {"Vzz_1e21_V_per_m2": 2.67, "asymmetry": 0.31}, "C4": {"Vzz_1e21_V_per_m2": -2.63, "asymmetry": 0.99}, "C5": {"Vzz_1e21_V_per_m2": 4.59, "asymmetry": 0.36}, "C6": {"Vzz_1e21_V_per_m2": 1.67, "asymmetry": 0.39}, "C7": {"Vzz_1e21_V_per_m2": 2.69, "asymmetry": 0.22}, "C8": {"Vzz_1e21_V_per_m2": 3.11, "asymmetry": 0.16}, "C9": {"Vzz_1e21_V_per_m2": 2.16, "asymmetry": 0.76}, "C10": {"Vzz_1e21_V_per_m2": -2.5, "asymmetry": 0.89}, "C11": {"Vzz_1e21_V_per_m2": 3.94, "asymmetry": 0.19}, "C12": {"Vzz_1e21_V_per_m2": 3.25, "asymmetry": 0.03}, "C13": {"Vzz_1e21_V_per_m2": 2.72, "asymmetry": 0.24}, "C14": {"Vzz_1e21_V_per_m2": 3.31, "asymmetry": 0.06}, "C15": {"Vzz_1e21_V_per_m2": 2.94, "asymmetry": 0.14}, "H1": {"Vzz_1e21_V_per_m2": 2.63, "asymmetry": 0.04, "isotope": "2H", "quadrupole_coupling_size_MHz": 0.182, "highest_NQR_line_MHz": 0.138}, "H2": {"Vzz_1e21_V_per_m2": 2.82, "asymmetry": 0.07, "isotope": "2H", "quadrupole_coupling_size_MHz": 0.195, "highest_NQR_line_MHz": 0.149}, "H3": {"Vzz_1e21_V_per_m2": 2.83, "asymmetry": 0.06, "isotope": "2H", "quadrupole_coupling_size_MHz": 0.196, "highest_NQR_line_MHz": 0.15}, "H4": {"Vzz_1e21_V_per_m2": 2.77, "asymmetry": 0.07, "isotope": "2H", "quadrupole_coupling_size_MHz": 0.191, "highest_NQR_line_MHz": 0.147}, "H5": {"Vzz_1e21_V_per_m2": 2.89, "asymmetry": 0.05, "isotope": "2H", "quadrupole_coupling_size_MHz": 0.2, "highest_NQR_line_MHz": 0.152}, "H6": {"Vzz_1e21_V_per_m2": 2.85, "asymmetry": 0.07, "isotope": "2H", "quadrupole_coupling_size_MHz": 0.197, "highest_NQR_line_MHz": 0.151}, "H7": {"Vzz_1e21_V_per_m2": 2.76, "asymmetry": 0.03, "isotope": "2H", "quadrupole_coupling_size_MHz": 0.19, "highest_NQR_line_MHz": 0.144}, "H8": {"Vzz_1e21_V_per_m2": 2.88, "asymmetry": 0.06, "isotope": "2H", "quadrupole_coupling_size_MHz": 0.199, "highest_NQR_line_MHz": 0.152}, "H9": {"Vzz_1e21_V_per_m2": 2.91, "asymmetry": 0.06, "isotope": "2H", "quadrupole_coupling_size_MHz": 0.201, "highest_NQR_line_MHz": 0.154}, "O1": {"Vzz_1e21_V_per_m2": 17.5, "asymmetry": 0.66, "isotope": "17O", "quadrupole_coupling_size_MHz": 10.9, "highest_NQR_line_MHz": 3.04}, "O2": {"Vzz_1e21_V_per_m2": -22.6, "asymmetry": 0.62, "isotope": "17O", "quadrupole_coupling_size_MHz": 14.0, "highest_NQR_line_MHz": 3.94}, "O3": {"Vzz_1e21_V_per_m2": -20.6, "asymmetry": 0.89, "isotope": "17O", "quadrupole_coupling_size_MHz": 12.8, "highest_NQR_line_MHz": 3.44}, "N": {"Vzz_1e21_V_per_m2": -1.98, "asymmetry": 0.51, "isotope": "14N", "quadrupole_coupling_size_MHz": 0.98, "highest_NQR_line_MHz": 0.86}, "Br1": {"Vzz_1e21_V_per_m2": 76.4, "asymmetry": 0.1, "Vzz_axis": "towards a neighbouring C", "isotope": "79Br", "quadrupole_coupling_size_MHz": 570, "highest_NQR_line_MHz": 286}, "Br2": {"Vzz_1e21_V_per_m2": 78.7, "asymmetry": 0.1, "Vzz_axis": "towards a neighbouring C", "isotope": "79Br", "quadrupole_coupling_size_MHz": 588, "highest_NQR_line_MHz": 294}}}, "ground_state": {"method": "r²SCAN+rVV10", "program": "dft", "energy_above_hull_meV_per_atom": 410, "magnetic_order": "none"}, "notes_on_the_results": {"notes": ["By Löwdin's projections, Br1's p orbital along the axis of Vzz holds 1.18 electrons, and the two across it 1.94 each on average; Br2's p orbital along the axis of Vzz holds 1.17 electrons, and the two across it 1.94 each on average. These counts move charge from anions to cations, so they compare only between sites with like neighbours, and to about 0.03 electron. In our tests such counts followed large changes of a gradient, but not always those of about 10%.", "Where the asymmetry is near 1, Vzz's sign and axis say little.", "The remaining notes are on the crystal's structure and ground state.", "Its volume ends 5% smaller than in the measured structure from which it began. The calculation leaves out thermal and zero-point expansion.", "In our tests on crystals of molecules, so narrow a gap in r²SCAN+rVV10 was typically 25 to 40% narrower than HSE06's, which may itself be too narrow."]}, "run_times": {"this_property": ["r²SCAN+rVV10 single point with electric field gradients (60 atoms, 60 k-points): 19 s on 16 vCPUs (AMD EPYC).", "r²SCAN+rVV10 single point (60 atoms, 60 k-points): 35 s on 16 vCPUs (AMD EPYC).", "Together these used 14 vCPU-minutes."]}}